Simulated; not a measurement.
{"formula": "FePdCu", "space_group": "C2/m", "property": "magnetic ground state among collinear orders", "method": {"name": "r²SCAN", "program": "dft", "known_error": "On metals of V to Ni other than oxides and halides in our tests, it told rightly whether a magnet has a net moment or is an antiferromagnet in 82 of 96, made strong magnets' net moments 14% too large on average, and gave moments to 13 of 22 that have no magnetic order. Its competing phases and elements may have used any of our builds. Put on one zero, their energies agreed within 0.13 meV per atom in nine of ten, but about one magnetic run in fifty ended in another state."}, "notes": ["The moments are spins alone, and a site's is that within a sphere whose radius is about 0.4 of its atom's shortest bond.", "Moments that are too large can reverse the polarisation's sign, as they do in iron.", "r²SCAN puts the magnetic metals Cr, Fe and Co too low in energy beside many of their compounds, so one that has been made can seem unstable, most of all where that element is among its competing phases.", "In our tests r²SCAN made most magnetic metals' net moments too large, a few by over half. A weak moment can be several times too large, and even a large one may not be real."], "caution": "Some of these results are doubtful; see the notes after them.", "structure": {"cell": {"a": 8.469, "b": 3.727, "c": 5.248, "beta": 110.02}, "sites": [["Fe", "4i", 0.0008, 0, 0.2581], ["Pd", "4i", 0.3315, 0, 0.9023], ["Cu", "4i", 0.3386, 0, 0.4184]], "relaxed_in": "r²SCAN", "starting_structure": "a calculated one from the Alexandria database"}, "values": {"magnetic_order": "ferromagnetic", "kind_of_order_is_decided_in_this_method": true, "net_moment_μB_per_formula_unit": 3.38, "magnetisation_T": 1.01, "site_moments_μB": {"Fe": 3.21, "Pd": 0.24, "Cu": 0.07}, "spin_polarisation_at_fermi_level_percent": -43, "list_of_orders": [{"order": "parallel spins", "energy_meV_per_magnetic_atom": 0}, {"order": "spins opposed in none of the Fe–Fe pairs at 2.55 Å, all at 2.71 Å, none at 3.73 Å and none at 4.52 Å", "energy_meV_per_magnetic_atom": 82}, {"order": "spins opposed in none of the Fe–Fe pairs at 2.55 Å, none at 2.71 Å, none at 3.73 Å and half at 4.52 Å", "energy_meV_per_magnetic_atom": 106}, {"order": "spins opposed in none of the Fe–Fe pairs at 2.55 Å, none at 2.71 Å, all at 3.73 Å and 3/4 at 4.52 Å", "energy_meV_per_magnetic_atom": 151}, {"order": "spins opposed in all of the Fe–Fe pairs at 2.55 Å, none at 2.71 Å, none at 3.73 Å and all at 4.52 Å", "energy_meV_per_magnetic_atom": 180}]}, "ground_state": {"method": "r²SCAN", "program": "dft", "energy_above_hull_meV_per_atom": 73}, "notes_on_the_results": {"notes": ["By their coarse meshes of k-points, the list's energies can be several meV off.", "The polarisation is averaged over about 0.1 eV, and is negative since it favours the minority spin.", "This is the lowest state found from 13 collinear starts. The list's distances and energies, per Fe, are from rougher runs with fewer k-points, on the structure relaxed from parallel spins. With the two compared states relaxed and with the full k-points, the best other state of short period (spins opposed in none of the pairs at 2.55 Å, none at 2.71 Å, none at 3.73 Å and half at 4.52 Å) lies 102 meV per Fe higher. An order that turns over less often, as with two layers up and two down, or unevenly, as with one spin in four, lies closer to parallel spins, at +82 meV per Fe in the rougher runs, but isn't counted as the best other state. The list leaves out further states, from +155 up."]}}